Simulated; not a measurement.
{"formula": "SrHgCd2F8", "space_group": "Pmmm", "property": "relaxed structure and formation energy", "method": {"name": "r²SCAN", "program": "dft", "known_error": "On oxides and halides in our tests, it missed measured formation enthalpies by 0.07 eV per atom and volumes by 1% on average. Its competing phases and elements may have used any of our builds. Put on one zero, their energies agreed within 0.13 meV per atom in nine of ten, but about one magnetic run in fifty ended in another state."}, "notes": ["A learned potential took the relaxation's first steps, and DFT finished it. No distortion of lower symmetry was looked for, except any that an order of spins or orbitals brings, so the crystal may be unstable against one.", "The values with spin–orbit coupling rest on a further run, with no atom moved. All the others leave it out.", "The hull is built from a list of measured and predicted phases of these elements, in the same method. Most of those were relaxed by a learned potential and then loosely by DFT, which in a few left the potential's cell as it was.", "A label such as F1 counts that element's sites, in the structure's order.", "Our list of phases has no other structure of this formula, so none was compared.", "The gap of a halide in r²SCAN is typically 25 to 35% too narrow, by our tests.", "With spin–orbit coupling a gap in r²SCAN is usually too narrow, so it needn't be nearer the real one than the gap without."], "structure": {"cell": {"a": 3.913, "b": 5.558, "c": 7.771}, "sites": [["Sr", "1a", 0, 0, 0], ["Hg", "1c", 0, 0, 0.5], ["Cd", "2t", 0.5, 0.5, 0.2546], ["F", "2o", 0.5, 0.2656, 0], ["F", "2p", 0.5, 0.2563, 0.5], ["F", "4u", 0, 0.2617, 0.2563]], "relaxed_in": "r²SCAN", "before_relaxation": {"source": "a calculated one from the Alexandria database", "space_group": "Pmmm", "cell": {"a": 3.985, "b": 5.643, "c": 7.906}, "sites": [["Sr", "1a", 0, 0, 0], ["Hg", "1c", 0, 0, 0.5], ["Cd", "2t", 0.5, 0.5, 0.2542], ["F", "2o", 0.5, 0.2634, 0], ["F", "2p", 0.5, 0.2557, 0.5], ["F", "4u", 0, 0.2608, 0.2552]]}}, "values": {"formation_energy_eV_per_atom": -2.696, "energy_above_hull_meV_per_atom": 15, "cohesive_energy_eV_per_atom": 3.65, "band_gap_eV": 3.13, "gap_is_direct": false, "least_direct_gap_eV": 3.16, "density_g_per_cm3": 6.53, "volume_Å3_per_atom": 14.08, "magnetic_order": "none", "formation_energy_with_spin_orbit_eV_per_atom": -2.689, "band_gap_with_spin_orbit_eV": 2.94, "least_direct_gap_with_spin_orbit_eV": 2.94, "dimensions_of_bonding": 3, "is_polar": false, "nearest_neighbours_Å": {"Cd–F": 2.34, "Hg–F": 2.39, "Sr–F": 2.45}, "neighbours": {"Sr": "8 F (4 at 2.45 and 4 at 2.47 Å) [SrF₈ cube]", "Hg": "8 F (4 at 2.39 and 4 at 2.42 Å) [HgF₈ cube]", "Cd": "8 F (2 at 2.34, 4 at 2.36 and 2 at 2.37 Å) [CdF₈ cube]", "F1": "2 Cd at 2.37 Å and 2 Sr at 2.45 Å", "F2": "2 Cd at 2.34 Å and 2 Hg at 2.42 Å", "F3": "2 Cd at 2.36 Å, 1 Hg at 2.39 Å and 1 Sr at 2.47 Å"}, "shortest_distances_of_other_pairs_Å": {"Cd–Cd": 3.81, "Sr–Hg": 3.89, "Hg–Cd": 3.9, "Sr–Sr": 3.91, "Hg–Hg": 3.91, "Sr–Cd": 3.93}, "lowest_mixture_of_other_formulas": [{"formula": "CdF2", "space_group": "Fm-3m", "share_of_atoms": 0.5, "formation_energy_eV_per_atom": -2.495, "structure_is_from": "the Materials Project"}, {"formula": "HgF2", "space_group": "Fm-3m", "share_of_atoms": 0.25, "formation_energy_eV_per_atom": -1.614, "structure_is_from": "the Materials Project"}, {"formula": "SrF2", "space_group": "Fm-3m", "share_of_atoms": 0.25, "formation_energy_eV_per_atom": -4.24, "structure_is_from": "the Materials Project"}], "energy_above_that_mixture_meV_per_atom": 15}, "notes_on_the_results": {"notes": ["Through its 8 F, Sr shares edges with 2 Sr, 2 Hg and 8 Cd. Through its 8 F, Hg shares edges with 2 Sr, 2 Hg and 8 Cd. Through its 8 F, Cd shares edges with 4 Sr, 4 Hg and 4 Cd.", "The formation energy is relative to fcc Sr (ferromagnetic in r²SCAN, unlike the real metal; the moments lower that metal by about 8 meV per Sr atom), solid Hg, hcp Cd and F₂ molecules.", "No moments survive from a start with parallel spins.", "The band gap is indirect, from the zone-boundary point k = (0.5, 0, 0.5) to Γ. The least direct gap lies at Γ. Here k is in the reciprocal axes of the conventional cell."]}, "run_times": {"relaxation_and_ground_state": ["The learned potential PET-MAD, first guess at the structure, which DFT may not use (12 atoms): 14 s on 4 vCPUs (Intel Xeon).", "r²SCAN single point, 2 runs (12 atoms): 4 s (36 k-points) and 14 s (48 k-points, spin-polarised) on 4 vCPUs (AMD EPYC).", "r²SCAN relaxation (12 atoms, 48 k-points, 5 steps): 18 s on 4 vCPUs (AMD EPYC).", "r²SCAN relaxation (12 atoms, 240 k-points, 2 steps): 9 s on 16 vCPUs (Intel Xeon).", "r²SCAN single point with band energies, 2 runs (12 atoms, 48 k-points): 9 s (bands at 8 k-points) and 23 s (bands at 88 k-points) on 4 vCPUs (AMD EPYC).", "r²SCAN+SOC single point with band energies, 2 runs (12 atoms, 36 k-points): 12 s (bands at 13 k-points) and 12 s (with a search for the band edges over many further k-points) on 16 vCPUs.", "Together these used 14 vCPU-minutes."]}}